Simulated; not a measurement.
{"formula": "Zn3BeTe4", "space_group": "I-42m", "property": "Seebeck coefficient against doping and temperature", "of": {"carriers": "holes"}, "method": {"name": "Boltzmann equation at a constant relaxation time, on HSE06's bands with spin–orbit coupling, as our own script fitted them to its levels and r²SCAN's", "program": "The DFT code and BoltzTraP2 26.3.1", "known_error": "In our only tests with gaps over 1 eV in r²SCAN, on three oxides and TiCoSb, whose gaps reach 2.2 eV, it fell short of all 14 measured coefficients, typically by a third."}, "notes": ["BoltzTraP2 interpolated the bands from 243 k-points that symmetry leaves distinct, and misses further points near the edges by about 2 meV.", "Each mass is that of one parabolic band with as many holes and the same conductivity or Seebeck coefficient.", "The values without an axis are for grains of all orientations side by side.", "While one sign of carrier conducts, the coefficient depends on how the relaxation time changes with energy, and not on its length. The second set of values has scattering in proportion to the density of states, which in doped crystals missed measurements by more, nearly always falling short, and sometimes had the wrong sign.", "The highest power factor is sought among the dopings of 10¹⁷ to 10²¹ per cm³ that give the coefficient the carriers' own sign, and leave the Fermi level within 0.5 eV of the gap.", "Doping only moves the Fermi level in the static crystal's bands, which is crude at 10²¹ per cm³. Phonon drag and polarons are left out, and whether the crystal can be so doped or so heated isn't calculated.", "The remaining notes are on the crystal's structure and ground state.", "The gap in r²SCAN+rVV10 is typically 20 to 30% too narrow, by our tests.", "With spin–orbit coupling a gap in r²SCAN+rVV10 is usually too narrow, so it needn't be nearer the real one than the gap without."], "caution": "Some of these results are doubtful; see the notes after them.", "structure": {"cell": {"a": 5.972, "c": 11.918}, "sites": [["Zn", "2a", 0, 0, 0], ["Zn", "4d", 0, 0.5, 0.25], ["Be", "2b", 0, 0, 0.5], ["Te", "8i", 0.2368, 0.2368, 0.3802]], "relaxed_in": "r²SCAN+rVV10", "starting_structure": "a calculated one from the Alexandria database"}, "values": {"net_doping_per_cm3": [1e+18, 1e+19, 1e+20, 1e+21], "seebeck_coefficient_microvolt_per_K": {"300 K": [448, 256, 97, 28], "600 K": [546, 350, 168, 55], "900 K": [605, 408, 219, 82]}, "seebeck_coefficient_with_scattering_by_density_of_states_microvolt_per_K": {"300 K": [367, 190, 61, 9], "600 K": [479, 285, 115, 20], "900 K": [538, 341, 158, 33]}, "seebeck_coefficient_by_axis_microvolt_per_K": {"a": {"300 K": [447, 256, 98, 28], "600 K": [546, 350, 169, 55], "900 K": [606, 408, 220, 82]}, "c": {"300 K": [450, 257, 97, 28], "600 K": [546, 349, 167, 55], "900 K": [604, 407, 218, 82]}}, "conductivity_over_relaxation_time_1e18_per_ohm_m_s": {"300 K": [0.061, 0.6, 5.8, 46], "600 K": [0.058, 0.58, 5.6, 46], "900 K": [0.055, 0.55, 5.3, 44]}, "conductivity_over_relaxation_time_by_axis_1e18_per_ohm_m_s": {"a": {"300 K": [0.061, 0.6, 5.8, 46], "600 K": [0.057, 0.57, 5.5, 46], "900 K": [0.054, 0.54, 5.3, 45]}, "c": {"300 K": [0.061, 0.61, 5.9, 46], "600 K": [0.058, 0.58, 5.6, 45], "900 K": [0.055, 0.55, 5.3, 44]}}, "fermi_level_below_the_valence_band_top_eV": {"300 K": [-0.06, 0.01, 0.11, 0.42], "600 K": [-0.19, -0.06, 0.09, 0.41], "900 K": [-0.34, -0.16, 0.05, 0.39]}, "conductivity_mass_in_electron_masses": {"300 K": [0.46, 0.47, 0.48, 0.61], "600 K": [0.49, 0.49, 0.51, 0.62], "900 K": [0.52, 0.52, 0.53, 0.63]}, "seebeck_mass_in_electron_masses": {"300 K": [0.7, 0.72, 0.75, 0.92], "600 K": [0.75, 0.76, 0.78, 0.94], "900 K": [0.79, 0.8, 0.81, 0.95]}, "highest_power_factor_over_relaxation_time_1e10_W_per_m_K2_s": {"300 K": 5.7, "600 K": 17, "900 K": 31}, "doping_at_that_power_factor_per_cm3": {"300 K": 6e+19, "600 K": 2e+20, "900 K": 4e+20}, "seebeck_coefficient_at_that_power_factor_microvolt_per_K": {"300 K": 128, "600 K": 122, "900 K": 120}, "gap_of_these_bands_eV": 2.49}, "ground_state": {"method": "r²SCAN+rVV10", "program": "dft", "energy_above_hull_meV_per_atom": 6, "magnetic_order": "none"}, "notes_on_the_results": {"notes": ["The bands are r²SCAN's, corrected by a fit to HSE06's own levels at 64 k-points. Near the edges the fit misses a point that is left out of it by about 12 meV, on average.", "The bands have a gap of 2.49 eV, against a gap of 2.04 eV in r²SCAN with spin–orbit coupling.", "Within 0.3 eV of their top, the valence bands have maxima at Γ (one valley) and at Γ (one valley, 0.02 eV lower). Near the conduction band's bottom the fit misses one of HSE06's own levels by 63 meV."]}, "run_times": {"this_property": ["r²SCAN single point, 2 runs (8 atoms): 8 s (200 k-points) and 13 s (75 k-points) on 4 vCPUs.", "r²SCAN single point with band energies, 2 runs (8 atoms, 75 k-points): 8 s (bands at 25 k-points) and 21 s (bands at 49 k-points) on 4 vCPUs.", "r²SCAN+SOC single point with band energies, 5 runs (8 atoms, 75 k-points): from 8 s (bands at 17 k-points) to 42 s (bands at 21 k-points) on 16 vCPUs, summing to 2.2 min.", "r²SCAN+SOC single point with band energies, 2 runs (8 atoms, 75 k-points): 19 s (bands at 5 k-points) and 25 s (bands at 9 k-points) on 4 vCPUs (AMD EPYC).", "Gaussian-process model of a hybrid's correction to the bands, 4 runs: 1 to 3 s each on 4 vCPUs (AMD EPYC), summing to 8 s.", "HSE06+SOC single point with band energies, 3 runs (8 atoms, 16 k-points, light settings): from 1.9 min to 2.6 min (both of those: bands at 18 k-points) on 16 vCPUs (AMD EPYC), summing to 6.6 min.", "BoltzTraP2, band interpolation and Boltzmann transport (8 atoms, 18 bands, 243 irreducible k-points): 12 s on 4 vCPUs (AMD EPYC).", "BoltzTraP2, band interpolation and search for valleys (8 atoms, 18 bands, 243 irreducible k-points): 12 s on 4 vCPUs (AMD EPYC).", "Together these used 2.5 vCPU-hours."]}}